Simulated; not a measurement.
{"formula": "RbAu(SO4)2", "space_group": "P-1", "property": "orbital make-up of the electronic states", "method": {"name": "r²SCAN, with Löwdin's projections of the states", "program": "our DFT code", "known_error": "In our tests on 61 crystals, our DFT code and VASP agreed within 0.05 eV on a centre and 1 point on a share nine times in ten, but another choice of orbitals often changes a share by 10 to 60% of itself, and typically moves a centre by 0.1 eV, or by 0.3 for an early metal's d and 0.7 for a metal's p."}, "notes": ["Our DFT code projects the states on free atoms' orbitals, made orthogonal by Löwdin's method, and our own script averages over energy, so counts and shares are approximate.", "A shell's centre is the mean energy of the middle 80% of its filled states, over all its element's atoms, and its marks are the means around their 10% and 90% points. Its count includes its share of the bonds, so a formally empty shell has one too.", "What a shell has below the lowest energy that is counted, as in the 2s bands of N, O and F, is left out, so its count can be short.", "Energies are from the valence-band top, and states are counted down to −12 eV, or −17 for Rb 4p. A shell may have gaps between its marks, so its centre is a mean and needn't be a level. Weight in a distant band can pull a mark far out, and the centre too.", "The shares of the highest filled and the lowest empty state are means over any states that are degenerate with them. Those within 0.3 eV can differ, since a flatter band nearby can outweigh that state.", "The rest of the states lies in shells that aren't named, such as most elements' outer s, or in no orbital, as between the atoms. Most metals' empty p shells aren't projected on, so their neighbours' counts and shares take in part of that weight.", "These states are calculated without spin–orbit coupling, which would split Au 5d and Rb 4p.", "The remaining notes are on the crystal's structure and ground state.", "In our tests on compounds of Rh, Ir, Pd, Pt or Au with oxygen or a halogen, the gap in r²SCAN was typically 30 to 50% narrower than HSE06's, which may itself be too wide."], "values": {"filled_shells": {"Rb 4p": {"electrons_per_atom": 6.0, "centre_eV": -8.04, "lower_mark_eV": -8.2, "upper_mark_eV": -7.5}, "Au 5d": {"electrons_per_atom": 8.9, "centre_eV": -3.48, "lower_mark_eV": -7.0, "upper_mark_eV": -1.4}, "S 3p": {"electrons_per_atom": 1.3, "centre_eV": -6.17, "lower_mark_eV": -8.6, "upper_mark_eV": -3.0}, "O 2p": {"electrons_per_atom": 4.8, "centre_eV": -3.1, "lower_mark_eV": -7.4, "upper_mark_eV": -0.6}}, "shares_within_0.3_eV_of_the_valence_band_top_percent": {"O 2p": 85, "Au 5d": 14, "the rest": 1}, "shares_within_0.3_eV_of_the_conduction_band_bottom_percent": {"O 2p": 51, "Au 5d": 40, "S 3p": 1, "the rest": 7}, "shares_of_the_highest_filled_state_percent": {"O 2p": 87, "Au 5d": 13, "the rest": 1}, "shares_of_the_lowest_empty_state_percent": {"O 2p": 50, "Au 5d": 40, "S 3p": 2, "the rest": 8}}, "structure": {"cell": {"a": 4.221, "b": 5.041, "c": 8.89, "alpha": 78.09, "beta": 89.04, "gamma": 74.19}, "sites": [["Rb", "1a", 0, 0, 0], ["Au", "1g", 0, 0.5, 0.5], ["S", "2i", 0.456, 0.614, 0.7363], ["O", "2i", 0.2162, 0.7369, 0.5951], ["O", "2i", 0.2474, 0.6015, 0.313], ["O", "2i", 0.3226, 0.4498, 0.8604], ["O", "2i", 0.4558, 0.1469, 0.2309]], "relaxed_in": "r²SCAN", "starting_structure": "a measured one from the Crystallography Open Database"}, "ground_state": {"method": "r²SCAN", "program": "our DFT code", "energy_above_hull_meV_per_atom": 0, "magnetic_order": "none"}, "notes_on_the_results": {"notes": ["The highest energy at which Rb 4p holds most of the states is −7.81 eV, with no empty range between that and the next filled states."]}, "run_times": {"this_property": ["Our DFT code, r²SCAN single point with density of states (12 atoms, 108 k-points, 1,176-point k-mesh for the density of states): 31 s on 16 vCPUs (AMD EPYC)."]}}